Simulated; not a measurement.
{"formula": "Ba2IrO4", "space_group": "I4/mmm", "property": "dilute substitutional solute", "of": {"solute": "Sc"}, "method": {"name": "r²SCAN supercell, relaxed in a fixed cell and corrected for its strain", "program": "dft", "known_error": "In pure non-magnetic metals, plain r²SCAN missed 22 measured heats of solution by 0.13 eV on average and up to 0.5, 32 changes of volume by 0.6 Å³ and up to 3.8, with transition metals' the worst, and 18 bindings with a vacancy by 0.07 eV and up to 0.2, and all three heats at saturation were 0.3 to 0.7 eV too high; no compound was checked; no magnet was checked in this functional."}, "notes": ["One atom of Sc took the place of one of Ir or Ba or O in a ferromagnetic supercell of 63 atoms that repeats every 10.8 Å, and the atoms were relaxed in the fixed cell. Each of four unlike sites was calculated.", "An element's sites are numbered in the order in which the structure lists them.", "The values leave out spin–orbit coupling.", "The remaining notes are on the crystal's structure and ground state.", "Without a U, r²SCAN can turn an insulating oxide or halide with moments into a metal.", "The magnetic orders were compared without spin–orbit coupling, which is strong on Ir, and can change which is lowest.", "r²SCAN can give a metal moments that are too large, or that the real one lacks, and can choose the wrong order."], "caution": "The crystal's structure or ground state is in some doubt; see the notes after the results.", "values": {"replaces": "Ir", "heat_of_solution_from_its_element_eV": -8.82, "chemical_potential_of_the_replaced_atom_for_that_heat_from_its_element_eV": -0.37, "heat_of_solution_at_saturation_eV": -0.53, "change_of_volume_Å3_per_solute_atom": 5.7}, "structure": {"cell": {"a": 4.011, "c": 13.372}, "sites": [["Ba", "4e", 0, 0, 0.3546], ["Ir", "2a", 0, 0, 0], ["O", "4c", 0, 0.5, 0], ["O", "4e", 0, 0, 0.1544]], "relaxed_in": "r²SCAN", "starting_structure": "a calculated one from the Materials Project"}, "ground_state": {"method": "r²SCAN", "program": "dft", "energy_above_hull_meV_per_atom": 14, "magnetic_order": "ferromagnetic", "kind_of_order_is_decided_in_this_method": false}, "notes_on_the_results": {"notes": ["Its heat of solution on Ir is −8.82 eV, counted from hcp Sc (space group P6_3/mmc, ferromagnetic in r²SCAN, unlike the real metal; the moments lower that metal by about 40 meV per Sc atom), so dissolving it gives off heat. That is for the growth of the host that favours the solute most, with a chemical potential, counted from the element at 0 K, of −0.37 eV for Ir, in equilibrium with solid Ba₅Ir₂O₉ (structure by analogy), solid Ba₄Ir₃O₁₀ from the Materials Project and solid Ba₅Ir₂O₁₀ (structure by analogy). The heat would be −4.50 eV on Ba, 0.36 eV on O1 and 1.27 eV on O2, in the growth that favours each. So those differences needn't be site preferences. The Sc prefers the site of Ir to that of Ba by 4.32 eV where the host is grown poorest in Ir or Ba, and the site of Ir to that of Ba by 4.13 eV where it is poorest in O. At saturation the heat on Ir is −0.53 eV, with chemical potentials, counted from the elements at 0 K, of −7.92 eV for Sc and 0.00 eV for Ir, in equilibrium with solid Ba₅Ir₂O₉ (structure by analogy), solid Ba₄Ir₃O₁₀ from the Materials Project and solid Ba₂ScIrO₆ from the Materials Project. That heat depends on how stable solid Ba₅Ir₂O₉ really is, for which only a predicted structure was used. With little or no cost even then, it may dissolve far beyond the dilute limit, or form a compound that isn't listed.", "With the Sc on Ir, relaxing moves the nearest atoms: 6 O by 0.07 Å outwards. The Sc stays on the site, and as nearest neighbours has 6 O at 2.08 to 2.12 Å. By the cell's stress and the host's bulk modulus, each atom of Sc would swell the crystal by 5.7 Å³, or 37% of a mean atom's volume. The Sc has next to no moment. It changes the crystal's net moment by +1.67 μB.", "On Ba the Sc would change the volume by −3.6 Å³, ends 0.67 Å off the site, and has 6 O at 2.08 to 2.36 Å. On O1 it would change the volume by +18.4 Å³, ends 1.58 Å off the site, and has 4 O at 2.07 to 2.17 Å and 2 Ir at 2.43 Å.", "With the Sc on O2, a check fails. One Ba lies 6.6 Å away, about as far as the supercell reaches, yet its bond to one O, which is 4.1 Å from the defect, goes from 2.68 to 2.40 Å. So the distortion may be that of the defect and its copies together, and a lone one's may differ. It changes the moments of atoms over 5.0 Å away by up to 0.6 μB, so the supercell has left the crystal's magnetic state. That bears only on a much dearer site's figure.", "No site between the atoms was calculated. Each cell was relaxed again after the Sc had been pushed 0.3 Å off its place, so that no symmetry could hold it. That lowered the cell's energy by 0.13 eV for the lone Sc on Ba, 3.88 eV for the lone Sc on O1 and 3.57 eV for the lone Sc on O2, and the results above are for those forms. A lower form may still have been missed. Zero-point motion and the entropy of vibrations are left out.", "The remaining notes are on the crystal's structure and ground state.", "The magnetic order is undecided, since the lowest states are too close to rank with confidence.", "Spin–orbit coupling takes the ground state's largest spin moment from 0.41 to 0.21 μB."]}, "run_times": {"this_property": ["Choice of a supercell: 3 s on 16 vCPUs (AMD EPYC).", "r²SCAN single point (7 atoms, 1,728 k-points, spin-polarised): 45 s on 4 vCPUs (AMD EPYC).", "r²SCAN single point, 20 runs (spin-polarised): from 12 s (7 atoms, 1,728 k-points) to 3.0 min (63 atoms, 192 k-points) on 16 vCPUs, summing to 22 min.", "r²SCAN single point, 3 runs (63 atoms, 192 k-points, spin-polarised): 5.8 to 6.7 min each on 32 vCPUs (AMD EPYC), summing to 19 min.", "r²SCAN relaxation in a fixed cell, 15 runs (63 atoms, 16 k-points, spin-polarised): from 36 s (4 steps) to 5.0 min (14 steps) on 16 vCPUs (AMD EPYC), summing to 29 min.", "Together these used 24 vCPU-hours.", "Its runs, timed or not, include those on the perfect crystal, but not any shared ones behind its elements' energies and its competing phases."]}}